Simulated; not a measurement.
{"formula": "GeO2", "space_group": "C2/c", "property": "relaxed structure and formation energy", "method": {"name": "r²SCAN", "program": "dft", "known_error": "On oxides and halides in our tests, it missed measured formation enthalpies by 0.07 eV per atom and volumes by 1% on average. Its competing phases and elements may have used any of our builds. Put on one zero, their energies agreed within 0.13 meV per atom in nine of ten, but about one magnetic run in fifty ended in another state."}, "notes": ["A learned potential took the relaxation's first steps, and DFT finished it. No distortion of lower symmetry was looked for, except any that an order of spins or orbitals brings, so the crystal may be unstable against one.", "The hull is built from a list of measured and predicted phases of these elements, in the same method. Most of those were relaxed by a learned potential and then loosely by DFT, which in a few left the potential's cell as it was.", "A label such as Ge1 counts that element's sites, in the structure's order.", "The formation energy is relative to diamond Ge and O₂ molecules.", "The gap in r²SCAN is typically 20 to 30% too narrow, by our tests."], "structure": {"cell": {"a": 7.394, "b": 13.134, "c": 7.362, "beta": 118.06}, "sites": [["Ge", "8f", 0.1822, 0.1379, 0.0685], ["Ge", "8f", 0.2132, 0.4094, 0.4523], ["O", "4c", 0.25, 0.25, 0], ["O", "4e", 0, 0.3542, 0.25], ["O", "8f", 0.0758, 0.1095, 0.5907], ["O", "8f", 0.1753, 0.4597, 0.9668], ["O", "8f", 0.2445, 0.1548, 0.3258]], "relaxed_in": "r²SCAN", "before_relaxation": {"source": "a calculated one from the Alexandria database", "space_group": "C2/c", "cell": {"a": 7.527, "b": 13.27, "c": 7.49, "beta": 118.54}, "sites": [["Ge", "8f", 0.1818, 0.1389, 0.0704], ["Ge", "8f", 0.2143, 0.4096, 0.4532], ["O", "4c", 0.25, 0.25, 0], ["O", "4e", 0, 0.3552, 0.25], ["O", "8f", 0.0764, 0.1112, 0.5891], ["O", "8f", 0.1785, 0.4591, 0.9671], ["O", "8f", 0.2477, 0.1554, 0.3278]]}}, "values": {"formation_energy_eV_per_atom": -1.729, "energy_above_hull_meV_per_atom": 89, "cohesive_energy_eV_per_atom": 4.92, "band_gap_eV": 3.94, "gap_is_direct": false, "least_direct_gap_eV": 4.09, "density_g_per_cm3": 4.41, "volume_Å3_per_atom": 13.14, "magnetic_order": "none", "dimensions_of_bonding": 3, "is_polar": false, "nearest_neighbours_Å": {"Ge–O": 1.71}, "neighbours": {"Ge1 and Ge2": "4 O at 1.71 to 1.75 Å [GeO₄ tetrahedron, angles 104 to 114°]", "O1": "2 Ge at 1.71 Å (180° apart)", "O2, O3, O4 and O5": "2 Ge at 1.73 to 1.75 Å (126 to 143° apart)"}, "shortest_distances_of_other_pairs_Å": {"Ge–Ge": 3.12}, "lowest_mixture_of_other_formulas": [{"formula": "Ge7O16", "space_group": "P-43m", "share_of_atoms": 0.697, "formation_energy_eV_per_atom": -1.255, "structure_is_from": "the Materials Project"}, {"formula": "Ge2O3", "space_group": "R-3", "share_of_atoms": 0.303, "formation_energy_eV_per_atom": -1.557, "structure_is_from": "OQMD"}], "energy_above_that_mixture_meV_per_atom": -383}, "measured": ["Measured on GeO2 (rutile, P42/mnm): band gap 4.6 eV.", "Measured on GeO2 (rutile, P42/mnm): band gap 4.68 eV (10 K, optical absorption).", "Measured on GeO2 (rutile, P42/mnm): band gap 4.68 eV.", "Measured on GeO2 (rutile, P42/mnm): cohesive energy 340.9 kcal/mol.", "Measured on GeO2 (tetragonal, P42/mnm): cohesive energy 4.9919 eV per atom (0 K).", "Measured on GeO2 (phase not stated): cohesive energy 340.9 kcal/mol (atomization energy per formula unit).", "Measured on GeO2 (amorphous): density 3.629 g/cm³.", "Measured on GeO2 (rutile, P42/mnm): density 6.2777 g/cm³ (298 K, X-ray density).", "Measured on GeO2 (rutile structure, P42/mnm): density 6.279 g/cm³ (298 K).", "Measured on GeO2 (phase not stated): formation enthalpy -580 kJ/mol, or -2.004 eV/atom (298 K).", "Measured on GeO2 (phase not stated): formation enthalpy -580 kJ/mol (298 K).", "Measured on GeO2 (amorphous): formation enthalpy -539.39 kJ/mol, or -1.8635 eV/atom (298 K).", "Measured on GeO2 (amorphous): optical gap 5.6 eV (absorption edge, fused glass).", "Measured on GeO2 (P42/mnm): volume 9.22 Å³/atom (diffraction).", "Measured on GeO2 (P42/mnm): volume 9.26 Å³/atom (diffraction)."], "notes_on_the_results": {"notes": ["Through its 4 O, each Ge shares corners with 4 Ge (Ge–O–Ge 126 to 180°).", "The crystal lies 89 meV per atom above another structure of this formula, one from the Materials Project in space group P4_2/mnm. That structure has a formation energy of −1.818 eV per atom and 9.3 Å³ per atom, and is listed with 6 atoms in its primitive cell. On its own mesh of k-points, that structure's gap is 2.5 eV in r²SCAN.", "No moments survive from a start with parallel spins.", "The band gap is indirect, from a point near k = (0.56, 0.04, −0.01) to Γ. The least direct gap lies at Γ. Here k is in the reciprocal axes of the conventional cell."]}, "run_times": {"relaxation_and_ground_state": ["The learned potential PET-MAD, first guess at the structure, which DFT may not use (24 atoms): 26 s on 4 vCPUs (AMD EPYC).", "r²SCAN single point (24 atoms, 3×3×3 k-mesh, spin-polarised): 17 s on 4 vCPUs (Intel Xeon).", "r²SCAN single point (24 atoms, 5×5×5 k-mesh): 10 s on 16 vCPUs (Intel Xeon).", "r²SCAN relaxation (24 atoms, 3×3×3 k-mesh, 4 steps): 6 s on 16 vCPUs (AMD EPYC).", "r²SCAN single point with band energies, 2 runs (24 atoms, 3×3×3 k-mesh): 4 s (bands at 20 k-points) and 8 s (bands at 80 k-points) on 16 vCPUs (AMD EPYC).", "r²SCAN single point with band energies (24 atoms, 3×3×3 k-mesh, bands at 15 k-points): 17 s on 4 vCPUs (Intel Xeon).", "Together these used 11 vCPU-minutes."]}}